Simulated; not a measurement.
{"formula": "CeHf7O16", "space_group": "P1", "property": "orbital make-up of the electronic states", "method": {"name": "r²SCAN, with Löwdin's projections of the states", "program": "our DFT code", "known_error": "In our tests on 61 crystals, our DFT code and VASP agreed within 0.05 eV on a centre and 1 point on a share nine times in ten, but another choice of orbitals often changes a share by 10 to 60% of itself, and typically moves a centre by 0.1 eV, or by 0.3 for an early metal's d and 0.7 for a metal's p."}, "notes": ["Our DFT code projects the states on free atoms' orbitals, made orthogonal by Löwdin's method, and our own script averages over energy, so counts and shares are approximate.", "A shell's centre is the mean energy of the middle 80% of its filled states, over all its element's atoms, and its marks are the means around their 10% and 90% points. Its count includes its share of the bonds, so a formally empty shell has one too.", "What a shell has below the lowest energy that is counted, as in the 2s bands of N, O and F, is left out, so its count can be short.", "Energies are from the valence-band top, and states are counted down to −12 eV. A shell may have gaps between its marks, so its centre is a mean and needn't be a level. Weight in a distant band can pull a mark far out, and the centre too.", "The shares of the highest filled and the lowest empty state are means over any states that are degenerate with them. Those within 0.3 eV can differ, since a flatter band nearby can outweigh that state.", "The rest of the states lies in shells that aren't named, such as most elements' outer s, or in no orbital, as between the atoms. Most metals' empty p shells aren't projected on, so their neighbours' counts and shares take in part of that weight.", "The d shell of Ce is wide enough to take in part of the neighbours' states, so its weight in the filled states can be too high.", "These states are calculated without spin–orbit coupling, which would split Ce 4f and Hf 5d.", "The remaining notes are on the crystal's structure and ground state.", "The gap in r²SCAN is typically 20 to 30% too narrow, by our tests.", "With spin–orbit coupling a gap in r²SCAN is usually too narrow, so it needn't be nearer the real one than the gap without."], "caution": "The crystal's structure or ground state is in some doubt; see the notes after the results.", "structure": {"cell": {"a": 7.175, "b": 7.263, "c": 7.323, "alpha": 60.39, "beta": 60.82, "gamma": 89.68}, "sites": [["Ce", "1a", 0.0023, 0.0022, -0.0019], ["Hf", "1a", 0.0262, 0.5426, 0.9484], ["Hf", "1a", 0.0468, 0.026, 0.4463], ["Hf", "1a", 0.4942, 0.0048, 0.5104], ["Hf", "1a", 0.5095, 0.4938, 0.0093], ["Hf", "1a", 0.522, 0.0413, 0.9453], ["Hf", "1a", 0.5367, 0.5188, 0.4494], ["Hf", "1a", 0.9918, 0.5157, 0.5098], ["O", "1a", 0.0025, 0.3403, 0.8346], ["O", "1a", 0.1247, 0.8931, 0.7357], ["O", "1a", 0.1734, 0.8742, 0.2228], ["O", "1a", 0.1776, 0.3576, 0.1166], ["O", "1a", 0.3072, 0.4824, 0.3537], ["O", "1a", 0.3712, 0.6757, 0.6178], ["O", "1a", 0.4018, 0.1703, 0.697], ["O", "1a", 0.4065, 0.116, 0.2439], ["O", "1a", 0.4896, 0.8112, 0.8515], ["O", "1a", 0.6162, 0.3974, 0.7494], ["O", "1a", 0.6561, 0.8439, 0.1289], ["O", "1a", 0.6726, 0.3887, 0.2016], ["O", "1a", 0.8153, 0.0088, 0.3499], ["O", "1a", 0.8731, 0.1701, 0.6353], ["O", "1a", 0.8761, 0.6771, 0.7083], ["O", "1a", 0.8963, 0.6036, 0.2544]], "relaxed_in": "r²SCAN", "starting_structure": "an ordered model of a disordered alloy, made by putting other elements into a structure from the Materials Project or the Crystallography Open Database and relaxing it with the learned potential PET-OMat"}, "values": {"filled_shells": {"Ce 5d": {"electrons_per_atom": 1.4, "centre_eV": -3.41, "lower_mark_eV": -4.8, "upper_mark_eV": -1.2}, "Ce 4f": {"electrons_per_atom": 0.9, "centre_eV": -1.64, "lower_mark_eV": -3.6, "upper_mark_eV": -0.5}, "Hf 5d": {"electrons_per_atom": 1.6, "centre_eV": -3.34, "lower_mark_eV": -4.7, "upper_mark_eV": -1.3}, "O 2p": {"electrons_per_atom": 4.9, "centre_eV": -2.34, "lower_mark_eV": -4.4, "upper_mark_eV": -0.6}}, "shares_within_0.3_eV_of_the_valence_band_top_percent": {"O 2p": 94, "Hf 5d": 2, "Ce 4f": 1, "the rest": 2}, "shares_within_0.3_eV_of_the_conduction_band_bottom_percent": {"Ce 4f": 95, "O 2p": 4, "Hf 5d": 1, "the rest": 1}, "shares_of_the_highest_filled_state_percent": {"O 2p": 97, "Hf 5d": 1, "Ce 4f": 1, "the rest": 2}, "shares_of_the_lowest_empty_state_percent": {"Ce 4f": 96, "O 2p": 2, "Hf 5d": 1}}, "ground_state": {"method": "r²SCAN", "program": "our DFT code", "energy_above_hull_meV_per_atom": 44, "magnetic_order": "none"}, "notes_on_the_results": {"notes": ["The remaining notes are on the crystal's structure and ground state.", "The ground state's band edges weren't searched for again with spin–orbit coupling, so its gap with that may be too wide."]}, "run_times": {"this_property": ["Our DFT code, r²SCAN single point with density of states (24 atoms, 100 k-points, 990-point k-mesh for the density of states): 4.8 min on 16 vCPUs (AMD EPYC)."]}}